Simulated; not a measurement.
{"step": "C2* → 2 C*", "face": "β-Mo₂N(001)", "about": "Part of a network of reactions for the thermal atomic layer deposition of Mo2N on itself. The slab was cut from the crystal at rev-vdW-DF2's lattice (a = 4.244, c = 7.987 Å), and is 10.3 Å thick, with its lowest 67% of atoms held and Mo and N outermost. In rev-vdW-DF2 it had the lowest surface energy of 12 endings with the film's own formula, of 8 low-index faces that aren't polar, each in its smallest cell. In rev-vdW-DF2's tests of this slab with Cl, CO and an adatom, a finer k-mesh than the energies' moved an energy of adsorption by up to 0.03 eV (1.3%), a wider cell (where the site was the same) by 0.01 eV (0.4%), and more held layers by 0.01 eV (0.6%), where the percentages are of those energies' mean size. In rev-vdW-DF2 3.5% of the bulk crystal's phonon modes are imaginary, down to 125i cm⁻¹, so it may distort, though this slab didn't. By that functional's static energies this ending would take up more N wherever the film is stable, so a lone fragment here binds to a face that would probably be partly covered. Vibrations are taken on a rigid slab, so by the reduced mass the stretch of a bond to one of its N, other than H's, can be a quarter or more too low. The film is taken to be this form of the crystal, though it may grow in another, or be amorphous.", "method": "Plane-wave PAW DFT in our DFT code. rev-vdW-DF2 made the structures and vibrations, from starts that learned potentials proposed, and r²SCAN+rVV10, optB88-vdW and RPBE are single points on those structures. optB88-vdW is close kin to rev-vdW-DF2, so their agreement shows little, and RPBE has no dispersion, so it binds large fragments too weakly. A star marks what is adsorbed. Each fragment is alone in its cell on a clean face, where a film that grows is crowded and rough. Energies are electronic, with no zero-point energy unless they say so. The slab is Mo72N36, with its lowest 72 atoms held, in a cell of 1.08 nm² by 25 Å, with a dipole correction. Its k-mesh is 2×2 shifted for structures and 3×3 shifted for energies, which are extrapolated from a Gaussian smearing of 0.2 eV. Each energy had a search for lower electronic states. rev-vdW-DF2's also tested for a magnet, and the other methods have spin only where it found one. Wavenumbers are with the slab held still, so by the reduced mass the stretch of a bond to one of its atoms is too low, by up to about half where that atom is much the lighter. Reactants and products are each at their lowest found, and apart, from runs that aren't among those timed here. Atoms count as bonded within 1.22 times the sum of their covalent radii plus 0.1 Å, and hollows of different stacking aren't told apart.", "search": "The learned potential PET-MAD began 18 scans and 40 guesses with the bonds half made, and refined the lowest, which it also tried at 24 other places. Another learned potential climbed from 32 copies of the lowest tops. DFT tried 4 of the lowest paths, and a lower one may exist. Moves between sites and conformers are taken to be faster than the step. One calculator jumped between all these structures, which is the likely cause of any warning on its trajectory's energy.", "known_errors": ["Against 15 barriers of small molecules on Ru, Rh, Ir and NiAl, derived from measurements (three are those of functionals that match molecular beams, one of them RPBE), the mean absolute error was 0.41 eV (46% of the mean size) in rev-vdW-DF2, 0.50 (55%) in r²SCAN+rVV10, 0.35 (39%) in optB88-vdW and 0.16 (18%) in RPBE. On average rev-vdW-DF2 put the 7 from the gas 0.56 eV (77%) too low, the 5 splittings on the surface 0.29 eV (31%) too low and the 3 recombinations 0.28 eV (22%) too high. In rev-vdW-DF2, 29 differences between them of over 0.2 eV (0.87 on average) were 58% off, and 86% had the right sign. So rev-vdW-DF2 missed our pass mark (0.2 eV and 25%, with differences under 50% off and 85% right in sign). RPBE met it. Trends between faces are barely tested. No measured case had a halogen, a precursor or a large ligand, or was on Mo or a silicide.", "No measured case had B, Si, P, a bare cluster or a C–C scission, and the error in an energy of formation grows with each atom.", "A random 162 steps were searched again on PET-MAD alone, about three times as hard and from another seed. In rev-vdW-DF2 its top was over 0.1 eV lower (about 14% of a typical barrier) in 24, and that much higher in 11. Only 10 of the lower ones were converged saddles that lead to the products, and those were at most 0.5 eV lower.", "As a test of the program alone, VASP made r²SCAN+rVV10 single points on the same structures for 1099 steps of smaller fragments without spin. Its barriers differed from our DFT code's by a mean 0.004 eV (0.6% of their mean size), and by at most 0.03."], "outcome": "The top is a saddle that was converged on DFT's forces, with a negative curvature along its mode. DFT relaxations from its two sides gave the structures before and after it. Those could stop at 0.05 eV/Å, so either may be a shelf and no true minimum.", "top_above_the_reactants_eV": {"rev-vdW-DF2": 1.86, "r²SCAN+rVV10": 1.97, "optB88-vdW": 1.95, "RPBE": 1.85, "range": "0.12 eV, 6% of their mean size (0.11 eV without RPBE)"}, "reaction_energy_eV": {"rev-vdW-DF2": -1.55, "r²SCAN+rVV10": -1.43, "optB88-vdW": -1.42, "RPBE": -1.42, "range": "0.13 eV, 9% of their mean size (0.13 eV without RPBE)", "signs": "agree"}, "rates": {"about": "By transition-state theory, at kT/h over the highest in free energy of the top and the two sides, with no tunnelling, diffusion or count of equivalent paths. Where two fragments meet, a constant is per site, and is to be multiplied by both coverages. The adsorbate's atoms vibrate harmonically on a rigid slab, with imaginary modes and those under 50 cm⁻¹ raised to that, which understates the entropy of what is loosely bound.", "°C": [200, 300, 400], "forward": {"rev-vdW-DF2_zero_point_change_to_the_top_eV": -0.06, "rev-vdW-DF2_prefactor_over_the_top_at_300_°C_per_s": "6.0e+12", "log10_rate_constant_per_s": {"rev-vdW-DF2": [-6.5, -3.1, -0.7], "r²SCAN+rVV10": [-7.6, -4.0, -1.5], "optB88-vdW": [-7.4, -3.9, -1.4], "RPBE": [-6.4, -3.0, -0.6], "range": [1.2, 1.0, 0.9], "range_without_RPBE": [1.1, 0.9, 0.8]}}, "backward": {"rev-vdW-DF2_zero_point_change_to_the_top_eV": -0.03, "rev-vdW-DF2_prefactor_over_the_top_at_300_°C_per_s": "8.2e+12", "log10_rate_constant_per_s": {"rev-vdW-DF2": [-23.1, -16.8, -12.4], "r²SCAN+rVV10": [-23.0, -16.7, -12.3], "optB88-vdW": [-22.8, -16.5, -12.1], "RPBE": [-21.7, -15.6, -11.3], "range": [1.4, 1.2, 1.1], "range_without_RPBE": [0.3, 0.3, 0.3]}}}, "in_rev-vdW-DF2": {"apart": {"C2*": "C to 3 Mo (×2)", "C*": "C to 5 Mo"}, "along_the_path": {"before": {"eV_against_the_top_on_the_structures_mesh": -1.43, "parting_C1–C2_Å": 1.35, "bonded": "C to 2 Mo; C to 4 Mo"}, "top": {"eV_against_the_top_on_the_structures_mesh": 0.0, "parting_C1–C2_Å": 1.93, "bonded": "C to 2 Mo and 1 N; C to 5 Mo"}, "after": {"eV_against_the_top_on_the_structures_mesh": -2.36, "parting_C1–C2_Å": 3.0, "bonded": "C to 5 Mo and 1 N; C to 5 Mo"}}, "at_the_top": {"bonds_to_the_slab_Å": {"C1–N(s)": [1.43], "C1–Mo(s)": [2.09, 2.17], "C2–Mo(s)": [2.12, 2.14, 2.18, 2.22, 2.23]}, "bader_charge_e": -1.25, "bader_charges_e": {"C1": -0.17, "C2": -1.09}, "work_function_eV": {"clean": 4.15, "with_it": 4.41}, "d_band_centre_of_the_bonded_atoms_when_clean_eV": -0.33, "largest_move_of_a_slab_atom_Å": 0.32, "wavenumbers_cm-1": "88 380 442 468 555 662", "structure_Å": "C1 0.00 0.00 1.03; C2 0.03 1.70 0.11; Mo(s) -1.63 0.39 -0.22; N(s) -0.04 -1.12 0.15; Mo(s) 1.76 0.34 -0.19; Mo(s) -0.08 1.87 -2.11; Mo(s) 1.40 3.28 -0.21; Mo(s) -1.43 3.27 -0.27"}}, "doubts": ["Some of these results are doubtful; see the notes after them."], "notes_on_the_results": {"doubts": ["On a rigid slab the saddle has no imaginary mode, so its lowest one is left out of the rates."]}, "run_times": ["a search for a fragment's poses with the learned potential PET-MAD (110 atoms): 153 s on 16 vCPUs (AMD EPYC).", "a search for a step's saddles with the learned potential PET-MAD (110 atoms): 1,050 s on 16 vCPUs (AMD EPYC).", "rev-vdW-DF2 search for a saddle and its ends in our DFT code, with the learned potential PET-MAD choosing the steps, 2 runs (110 atoms): 1,546 to 2,122 s each on 16 vCPUs (AMD EPYC, Intel Xeon).", "rev-vdW-DF2 relaxation of a slab in our DFT code (108 atoms): 56 s on 16 vCPUs (AMD EPYC).", "rev-vdW-DF2 single point on a slab in our DFT code, with a search for lower electronic states, 3 runs (108 to 110 atoms): 35 to 647 s each on 16 vCPUs (AMD EPYC, Intel Xeon).", "r²SCAN+rVV10 single point on a slab in our DFT code, with a search for lower electronic states, 2 runs (108 to 110 atoms): 332 to 563 s each on 16 vCPUs (Intel Xeon).", "optB88-vdW single point on a slab in our DFT code, with a search for lower electronic states, 2 runs (108 to 110 atoms): 143 to 247 s each on 16 vCPUs (Intel Xeon).", "RPBE single point on a slab in our DFT code, with a search for lower electronic states, 2 runs (108 to 110 atoms): 180 to 207 s each on 16 vCPUs (Intel Xeon).", "searches for saddles and their ends with a learned potential, and not DFT (110 atoms): 20 s on one shared H100.", "rev-vdW-DF2 force constants of an adsorbate by finite differences in our DFT code (110 atoms): 316 s on 16 vCPUs (Intel Xeon)."]}